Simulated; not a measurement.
{"subject": "Segregation of O as an interstitial to the coincidence interface of RuAl(110) with Si-terminated 3C-SiC(111)", "series": ["Guests as interstitials at the coincidence interface of RuAl(110) with Si-terminated 3C-SiC(111), in which the guest changes", "O as an interstitial at the interfaces of RuAl (CsCl type), in which the other material or the faces that meet changes"], "method": "Plane-wave PAW r²SCAN, at a cutoff of 540 eV, with no spin–orbit coupling, zero-point energy or entropy. The periodic cell has 316 sites and one guest for every 1.64 nm² of the interface, 12.3 Å from its images. Its size is fixed, and its second interface, whose atoms are held, is 12.6 Å away across the RuAl. The learned potential PET-MAD proposed forms at the interface from 66 starts. r²SCAN relaxed 6 of those forms, mostly the likeliest to be lowest. The perfect crystal, in a cell of 128 sites, was searched likewise. Throughout, the perfect crystal included, the guest is an added atom. It may prefer another sort of site, which isn't compared here. A guest beside a vacancy wasn't tried, and a large one may lie lower there. Nor was it tried on the sites of the SiC or inside that, where it may lie lower. Relaxations ran to 0.015 eV/Å, looser than the program's default, on 3 k-points with a Gaussian smearing of 0.25 eV. Each energy is a single point on 15 k-points, at a smearing of 0.15 eV, with a search for lower electronic states, extrapolated to no smearing. In those the program solves a few k-points and interpolates to the rest, which isn't its default, and the search's trials take a coarser mesh. The other cells' meshes are about as dense. The other methods are such single points on r²SCAN's lowest structures, scaled to their own volume of RuAl: PBEsol (510 eV, lengths × 0.9975) and RPBE (510 eV, lengths × 1.0131). Neighbours are an element's atoms up to 1.25 times as far as its nearest. A segregation energy is a form's energy less that of the guest's lowest form in the perfect crystal, so a negative one means that the interface binds it. Whether the guest would dissolve or precipitate isn't tested.", "known_errors": "In our tests on 6 cases at interfaces, twice the area moved the lowest segregation energy by 0.04 eV on average (8% of the mean size, and at most 0.11 eV), and the change in the work of separation by 0.07 eV on average (8% of the mean size, and at most 0.18 eV). Harder searches on other potentials found a form over 0.05 eV lower, in the bulk or at the interface, in none of 20 random cases, and on the faces in 4 of 20. None of those tests had a compound wire or SiO2. An added guest in a conducting compound has many forms. ", "lab_check": "Too few measurements could be compared to pass or fail our segregation energies at interfaces. Against the only one, a loosely measured enthalpy at Al's interface with Al₂O₃, r²SCAN bound the guest too weakly, by 57% of the measured size.", "clean_interface": {"method": "r²SCAN", "surface_cells_of_wire_and_partner": [13, 20], "angle_between_their_shortest_lattice_vectors_deg": 16.1, "wire_strain_percent": 0, "partner_principal_strains_percent": [0.8, -1.3], "wire_thickness_A": 12.6, "partner_thickness_A": 10.4, "wire_atoms_in_a_full_layer": 26, "wire_atoms_added_at_the_interface": 0, "wires_outer_layers": [{"atoms": 26, "spacing_from_the_partners_first_layer_A": 2.27}], "pairs_across_the_interface": {"Al-C": {"shortest_A": 3.01}, "Al-Si": {"shortest_A": 2.57, "within_2.78_A": {"pairs_per_nm2": 5.5, "mean_A": 2.66}}, "Ru-C": {"shortest_A": 2.39, "within_2.66_A": {"pairs_per_nm2": 2.4, "mean_A": 2.45}}, "Ru-Si": {"shortest_A": 2.36, "within_3.08_A": {"pairs_per_nm2": 14.7, "mean_A": 2.55}}}, "work_of_separation_J_m2": 3.78, "work_of_parting_one_layer_within_the_wire_J_m2": 4.19, "found_by": "learned potentials' searches over translations and the number of the wire's formula units, with the lowest forms relaxed in r²SCAN. The orientation and termination were chosen, and the interface was kept sharp."}, "in_the_perfect_crystal": [{"form": "interstitial", "r²SCAN": {"nearest_site_of_the_clean_cell_A": 1.49, "guest_to_neighbours_A": {"Al": [1.81, 1.81], "Ru": [2.15, 2.15, 2.15, 2.15]}, "guest_Voronoi_volume_A3": 8.4, "largest_move_of_the_host_A": 0.32, "guest_Bader_charge_e": -1.45, "guest_Hirshfeld_moment_muB": 0.0}, "PBEsol": {"guest_Hirshfeld_moment_muB": 0.0}, "RPBE": {"guest_Hirshfeld_moment_muB": 0.0}}], "at_the_interface": [{"form": "interstitial, 0.2 Å from the plane", "such_places_per_nm2": 0.61, "r²SCAN": {"nearest_site_of_the_clean_cell_A": 1.38, "guest_to_neighbours_A": {"Si": [1.65], "Al": [1.76], "Ru": [2.12, 2.18]}, "guest_Voronoi_volume_A3": 10.5, "largest_move_of_the_host_A": 0.32, "guest_Bader_charge_e": -1.57, "guest_Hirshfeld_moment_muB": 0.0, "segregation_energy_eV": -2.63}, "PBEsol": {"guest_Hirshfeld_moment_muB": 0.0}, "RPBE": {"guest_Hirshfeld_moment_muB": 0.0}}, {"form": "interstitial, 0.2 Å from the plane", "such_places_per_nm2": 0.61, "r²SCAN": {"nearest_site_of_the_clean_cell_A": 1.39, "guest_to_neighbours_A": {"Si": [1.68], "Al": [1.88, 1.91], "Ru": [2.29, 2.47]}, "guest_Voronoi_volume_A3": 10.0, "largest_move_of_the_host_A": 0.54, "guest_Bader_charge_e": -1.7, "guest_Hirshfeld_moment_muB": 0.0, "segregation_energy_eV": -2.5}}, {"form": "interstitial, 0.2 Å from the plane", "such_places_per_nm2": 0.61, "r²SCAN": {"nearest_site_of_the_clean_cell_A": 1.45, "guest_to_neighbours_A": {"Si": [1.68], "Al": [1.81, 2.07], "Ru": [2.22, 2.46]}, "guest_Voronoi_volume_A3": 10.0, "largest_move_of_the_host_A": 0.3, "guest_Bader_charge_e": -1.66, "guest_Hirshfeld_moment_muB": 0.0, "segregation_energy_eV": -2.49}}, {"form": "interstitial, 0.2 Å from the plane", "such_places_per_nm2": 0.61, "r²SCAN": {"nearest_site_of_the_clean_cell_A": 1.4, "guest_to_neighbours_A": {"Si": [1.67], "Al": [1.76], "Ru": [2.14, 2.18]}, "guest_Voronoi_volume_A3": 10.7, "largest_move_of_the_host_A": 0.43, "guest_Bader_charge_e": -1.58, "guest_Hirshfeld_moment_muB": 0.0, "segregation_energy_eV": -2.47}}, {"form": "interstitial, 0.2 Å from the plane", "such_places_per_nm2": 0.61, "r²SCAN": {"nearest_site_of_the_clean_cell_A": 1.38, "guest_to_neighbours_A": {"Si": [1.69], "Al": [1.73], "Ru": [2.14, 2.19]}, "guest_Voronoi_volume_A3": 10.3, "largest_move_of_the_host_A": 0.46, "guest_Bader_charge_e": -1.57, "guest_Hirshfeld_moment_muB": 0.0, "segregation_energy_eV": -2.19}}, {"form": "interstitial, 0.2 Å from the plane", "such_places_per_nm2": 0.61, "r²SCAN": {"nearest_site_of_the_clean_cell_A": 1.42, "guest_to_neighbours_A": {"Si": [1.67], "Al": [1.87, 1.9], "Ru": [2.15]}, "guest_Voronoi_volume_A3": 9.9, "largest_move_of_the_host_A": 0.36, "guest_Bader_charge_e": -1.71, "guest_Hirshfeld_moment_muB": 0.0, "segregation_energy_eV": -2.11}}], "lowest_form": {"segregation_energy_eV": {"r²SCAN": -2.63, "PBEsol": -2.41, "RPBE": -2.49}, "agreement": "The methods agree on the sign. In r²SCAN, PBEsol and RPBE the interface binds the guest. They span 0.22 eV, or 8% of the largest."}, "cohesion": {"method": "The cell is parted between its two materials by 13 Å of vacuum, with a dipole correction, and relaxed. The change in the work of separation is the guest's energy on the faces less that in its lowest form at the interface (Rice and Wang's measure), so a positive one strengthens it and a negative one embrittles it. This is ideal brittle parting, with no plasticity, and it matters only as far as the guest gathers there. r²SCAN relaxed 6 of the potential's forms on the faces. The two materials stay joined at the cell's second interface.", "lab_check": "This sort missed its lab check, of the sign of a guest's effect on adhesion. With the guest in the lowest form that counted on either face, r²SCAN (in some cases r²SCAN+rVV10) had the right sign in 12 of 13 cases where it lowers a measured adhesion, and in 6 of 11 where it raises one (3 of 11 before we found values on oxides' faces unsound, and stopped counting them). With the guest kept on the wire's face those were 9 of 13 and 9 of 11. Most of the measurements are loose, and a bare face can be far more reactive than a real one.", "doubts": ["Some of these results are doubtful; see the notes after them."], "with_the_guest_on_the_face_of_the_wire": {"form": "added, 1.1 Å beyond the outermost plane of the face of RuAl", "r²SCAN": {"guest_to_neighbours_A": {"Al": [1.79], "Ru": [2.01, 2.01]}, "largest_move_of_the_host_A": 0.23, "guest_Bader_charge_e": -1.23, "guest_Hirshfeld_moment_muB": 0.0, "change_in_work_function_eV": 0.07, "segregation_energy_eV": -2.26}, "PBEsol": {"guest_Hirshfeld_moment_muB": 0.0}, "RPBE": {"guest_Hirshfeld_moment_muB": 0.0}, "change_in_work_of_separation_eV_per_guest": {"r²SCAN": 0.36, "PBEsol": -0.01, "RPBE": 0.01}, "at_this_coverage": {"r²SCAN": {"J_m2": 0.04, "percent_of_the_clean_work": 0.9}}, "agreement": "In r²SCAN it raises the work of this parting, which isn't the easiest. In PBEsol and RPBE the value is within 0.05 eV of zero. They span 0.37 eV, or 103% of the largest."}, "with_the_guest_on_the_face_of_the_other_material": {"form": "added, 1.2 Å beyond the outermost plane of the face of SiC", "r²SCAN": {"guest_to_neighbours_A": {"Si": [1.74, 1.77]}, "largest_move_of_the_host_A": 0.28, "guest_Bader_charge_e": -1.61, "guest_Hirshfeld_moment_muB": 0.05, "change_in_work_function_eV": 0.02, "segregation_energy_eV": -3.01}, "PBEsol": {"guest_Hirshfeld_moment_muB": 0.05}, "RPBE": {"guest_Hirshfeld_moment_muB": 0.05}, "change_in_work_of_separation_eV_per_guest": {"r²SCAN": -0.38, "PBEsol": -0.96, "RPBE": -0.84}, "at_this_coverage": {"r²SCAN": {"J_m2": -0.04, "percent_of_the_clean_work": -1.0}}, "agreement": "The methods agree on the sign. In r²SCAN, PBEsol and RPBE it lowers the work of separation of the interface. They span 0.58 eV, or 60% of the largest."}, "notes_on_the_results": {"doubts": ["In r²SCAN, PBEsol and RPBE, on the faces, the cell without the guest is magnetic, and the guest can change its moments."]}}, "structure": {"about": "The lowest form at the interface, relaxed in r²SCAN, in Å, from the guest outwards. The interface is normal to z.", "cell": [[-8.948, 8.436, 0.0], [-5.965, -12.655, 0.0], [-0.541, -0.177, 22.971]], "atoms": "O 0.00 0.00 0.00; Si -0.13 0.15 1.64; Al -0.02 1.33 -1.15; Ru -1.47 -1.27 -0.85; Ru 1.55 -1.19 -0.96; C 0.33 -1.53 2.14; C 1.10 1.44 2.09; C -1.90 0.56 2.02; Si 2.06 -1.86 1.36; Si -0.95 -2.72 1.40; Al -2.92 0.97 -1.07; Al 2.90 0.99 -1.14; Al -0.02 -1.08 -3.09; Si 2.83 1.03 1.44; Si -3.02 -0.80 1.25; Si 0.64 3.11 1.31; Al 0.07 -3.27 -1.09; Ru -1.51 1.04 -3.05; Si -2.41 2.25 1.39; Ru 1.43 1.05 -3.11; Ru 1.56 3.18 -0.90; Ru -1.46 3.36 -0.49; C 3.33 -0.66 2.07; C -1.12 3.53 1.92; C -2.69 -2.45 2.05; Si 0.35 -1.55 3.98; Si 1.11 1.43 3.96; Al -3.01 -1.08 -2.98; Si -1.91 0.56 3.92; Al -0.02 3.20 -3.04; Al 2.92 -1.08 -3.15; Al -3.07 -3.19 -1.05; Al 2.92 -3.36 -0.98; Ru 4.34 -1.14 -0.91; Ru -1.52 -3.18 -3.08; Ru 1.51 -3.21 -3.10; Ru -4.60 -1.04 -0.66; C 2.56 -3.57 2.03; C 1.60 -0.27 4.57; C -0.39 -4.43 2.02; C -1.41 -1.13 4.55; C -0.66 1.83 4.52; C 4.07 2.28 2.07; C 1.86 4.41 1.96; C -4.82 -0.26 1.88; Si 1.33 -4.84 1.32; Si 3.34 -0.68 3.95; Al -3.00 3.13 -2.93; Al -0.03 1.03 -5.20; Si -2.65 -2.41 3.92; C -4.13 2.72 1.95; Al 2.98 3.13 -3.12; Ru -4.46 2.92 -0.40; Si 5.07 -1.07 1.33; Si -1.14 3.52 3.88; Ru 4.28 3.13 -0.89; Al 0.09 5.32 -1.08; Ru -1.53 -1.06 -5.15; Ru 1.46 -1.08 -5.19; Ru -4.49 1.03 -3.01; Ru 4.44 1.01 -3.08; Si 3.62 3.96 1.33; Ru -1.49 -5.28 -0.99; Si -3.93 -3.78 1.38; Ru 1.41 -5.37 -0.98; C 0.85 -3.23 4.58; Si -1.65 5.28 1.36; Si -5.40 1.47 1.39; C 2.34 2.70 4.55; C -3.65 0.99 4.49; Si 2.57 -3.61 3.92; Si -0.40 -4.47 3.91; Si 4.28 -3.97 1.44; Al 5.88 0.93 -1.06; Al 2.97 1.03 -5.19; Al -3.02 1.03 -5.16; Al -0.02 -3.19 -5.19; Si -1.64 -5.72 1.36; Si 4.08 2.27 3.95; Si 1.85 4.38 3.88; Al -0.03 -5.31 -3.12; Al -3.09 5.27 -1.01; Si -4.85 -0.29 3.85; Ru -1.53 3.13 -5.13; Ru -1.53 5.22 -3.02; Ru 1.46 3.15 -5.18; Si 5.78 1.89 1.40; Al 3.03 5.36 -1.07; Ru 4.43 -3.24 -3.03; Ru 1.49 5.26 -3.10; Ru -4.53 -3.14 -3.03; Si -4.15 2.70 3.90; Si -6.05 -1.58 1.34; C 3.84 -2.38 4.56; Si 1.37 6.17 1.36; C -2.12 -4.08 4.57; C 4.58 0.58 4.58; C 0.10 4.77 4.51; C -4.39 -1.97 4.51; C 6.29 0.19 2.03; C -2.88 3.94 4.50; Si 1.60 -0.27 6.45; C -3.33 -5.36 2.15; Si -1.39 -1.14 6.43; Si -0.65 1.81 6.43; Al 5.92 -1.10 -3.01; Al -3.01 -3.18 -5.16; Al 2.97 -3.20 -5.19; Al -6.01 -1.08 -2.98; Al -3.03 -5.27 -3.04; C -0.39 6.47 2.06; Al 2.97 -5.35 -3.03; C -5.65 -3.27 2.02; Ru -4.50 -1.07 -5.12; Ru 4.46 -1.11 -5.15; C -3.37 5.67 2.03; Al -6.03 -3.23 -0.98; C -0.14 0.12 7.06; C 1.85 -6.56 2.04; Si 0.85 -3.23 6.46; Al 5.91 3.11 -2.98; Si 2.34 2.68 6.44; Al -0.04 5.25 -5.16; Al -0.03 -1.07 -7.29; Si 6.30 0.17 3.91; Si -3.64 0.98 6.40; Si -3.36 -5.34 3.97; Ru -4.48 3.13 -5.11; Ru 1.50 1.03 -7.26; Ru -1.53 1.03 -7.27; Al -0.16 -7.43 -1.08; Ru 4.47 3.14 -5.16; Ru -1.51 7.32 -0.88; Ru 1.48 -5.31 -5.16; Ru -1.52 -5.29 -5.17; Ru 1.51 7.37 -0.81; Si -0.40 6.48 3.92; Si -5.63 -3.25 3.90; C 3.09 -5.32 4.53; C 2.11 -1.96 7.07; C 0.11 -6.17 4.54; C -0.88 -2.82 7.07; Si -3.38 5.65 3.92; C 2.84 0.99 7.05; C 0.58 3.08 7.04; C -3.13 -0.72 7.01; C -2.39 2.23 7.03; C -1.12 -7.42 2.03; C 5.35 3.52 4.53; C 3.10 5.61 4.57; Si 3.84 -2.39 6.45; Si 1.84 -6.58 3.91; Si -2.13 -4.08 6.44; Al -0.03 3.13 -7.27; Al 2.97 -1.08 -7.26; Al -3.00 -1.07 -7.26; Al 5.95 1.01 -5.14; Al -3.00 5.24 -5.15; Si 4.58 0.58 6.46; Al -0.01 7.37 -2.98; Si 0.62 -7.81 1.42; Al 2.97 5.25 -5.21; Si 0.10 4.77 6.41; Si -4.38 -1.98 6.41; Al 2.88 -7.45 -1.11; Si -2.89 3.92 6.42; Ru -1.50 -3.17 -7.29; Ru 1.48 -3.19 -7.30; Ru -1.52 -7.42 -3.13; Ru 1.44 -7.46 -3.07; Si -0.95 8.12 1.33; Al 2.97 3.15 -7.26; Al -3.00 3.14 -7.27; Si -1.13 -7.43 3.91; Al -6.00 -3.19 -5.15; C -2.14 6.91 4.54; Ru 4.48 1.02 -7.27; Ru -4.52 1.03 -7.26; C 1.36 -4.92 7.07; C 5.08 -1.13 7.07; C -3.86 -3.66 7.04; C 3.60 3.92 7.07; C -1.65 5.20 7.03; Si 3.08 -5.34 6.43; Si 0.11 -6.18 6.43; C -5.37 1.40 7.02; Si -0.15 0.13 8.97; Al -0.01 -5.28 -7.28; C 0.85 7.73 4.56; Al -0.01 -7.40 -5.21; Si 5.34 3.51 6.44; Ru -1.51 7.35 -5.09; Ru -1.51 5.24 -7.27; Ru 1.46 5.25 -7.27; Si 3.09 5.61 6.45; Ru 1.46 7.37 -5.13; Ru -4.49 -3.18 -7.25; Ru 4.47 -3.19 -7.27; C 4.33 -4.09 7.08; C -1.61 -5.77 7.06; Al 0.03 1.05 -9.27; C 5.85 1.83 7.09; C 1.34 6.02 7.06; Si 2.11 -1.94 8.95; Si 2.82 1.00 8.94; Si -0.91 -2.82 8.96; Al 5.97 -1.09 -7.22; Al -5.99 -1.08 -7.23; C -6.11 -1.55 7.04; Si -3.12 -0.70 8.90; Al 2.98 -5.29 -7.26; Si 0.57 3.08 8.93; Al -3.00 -5.28 -7.27; Al 2.96 -7.41 -5.16; Si -2.39 2.19 8.95; Ru 1.51 -1.07 -9.41; Ru 1.30 -9.50 -0.43; Ru -1.52 -1.02 -9.44; Si -2.14 6.90 6.43; C 1.09 1.41 9.52; C 2.36 -8.30 4.48; C 0.38 -1.61 9.58; C -1.87 0.52 9.53; C 1.13 -9.54 1.95; Al -3.07 1.05 -9.31; Al 3.03 1.04 -9.35; Al 5.94 3.15 -7.25; Al 0.01 -3.17 -9.40; Ru 1.49 3.15 -9.36; Ru -1.50 3.12 -9.42; Ru -1.53 9.49 -3.00; Si 0.85 7.73 6.44; C -2.62 -2.39 9.55; C 3.35 -0.66 9.60; C -1.19 3.50 9.57; Al -2.95 -3.18 -9.35; Si 1.34 -4.95 8.95; Al -0.02 7.36 -7.23; Si 5.06 -1.12 8.95; Al 2.96 -3.18 -9.41; Si 1.11 -9.56 3.90; Si -3.86 -3.66 8.94; Si 3.58 3.89 8.97; Ru 4.49 -1.10 -9.35; Ru -4.49 -1.10 -9.36; Si -1.64 5.18 8.92; Ru -1.50 -7.39 -7.30; Ru 1.49 -7.39 -7.30; Si -5.38 1.35 8.92; C 0.63 -7.89 7.03; C 2.58 -3.65 9.60; C -0.38 -4.51 9.63; C 1.84 4.29 9.58; C 4.11 2.20 9.59; C -4.84 -0.32 9.54; C -4.11 2.56 9.56; Al -0.01 5.25 -9.36; Si 2.35 -8.31 6.40; Si -1.64 -5.78 8.95; C -0.88 8.13 7.06; Ru 4.45 3.18 -9.37; Si 5.84 1.80 9.00; Si 1.37 6.00 8.97; Ru -1.49 -5.29 -9.40; Ru -4.50 3.17 -9.40; Ru 1.50 -5.29 -9.42; Ru 1.46 -9.52 -5.12; Si -6.07 -1.58 8.94; C -1.39 9.85 4.54; Si -4.61 4.28 8.99; Al 2.94 5.28 -9.35; Al -2.96 5.24 -9.37; Al 5.93 1.05 -9.40; C -3.35 -5.36 9.50; Ru -1.45 0.93 -11.34; Al 0.08 -1.07 -11.44; C -5.57 -3.26 9.52; C -0.38 6.39 9.63; Ru 1.49 1.12 -11.41; C -3.41 5.61 9.64; Ru 1.02 -3.30 11.24; C 1.86 -6.61 9.57; Al 3.08 -1.00 -11.37; Si -1.38 9.83 6.44; Al -0.02 3.14 -11.44; Si 0.61 -7.87 8.93; Al 0.01 -7.38 -9.43; Ru -1.51 7.34 -9.35; Ru -1.53 9.46 -7.24; Ru 1.48 7.40 -9.37; Al -3.62 -1.35 11.48; Ru 3.87 0.90 11.44; Ru -2.05 -3.27 11.48; Si -0.86 8.13 8.98; C -1.13 -7.48 9.51; Al -3.04 3.16 -11.41; Al 2.96 3.20 -11.43; Al 2.99 -7.40 -9.42; Ru -4.89 0.83 11.44; Ru 3.90 -3.35 11.36; Al 0.04 -5.26 -11.40; Ru -2.02 5.03 11.35; Ru -4.65 -3.17 -11.36; Ru 1.54 5.28 -11.47; Al -6.01 -1.05 -11.33; Al 6.01 -1.06 -11.34; Al -2.98 -5.23 -11.42; Al 2.96 -5.38 -11.43; C -2.60 8.53 9.55; Al 5.92 3.13 -11.37; Al -0.08 9.47 -9.27; Ru 1.46 -9.50 -9.33; Al -0.03 7.33 -11.35; C 1.15 -9.55 9.68; Ru 1.00 -7.67 11.38; Ru -1.98 -7.54 11.42; Ru -1.53 9.45 -11.48"}, "run_times": ["relaxations with the learned potential PET-MAD, which propose the guest's sites, 3 runs (128 to 316 atoms): 149 to 1,136 s each on 16 vCPUs (AMD EPYC).", "r²SCAN relaxation, 2 runs (128 to 129 atoms): 155 to 159 s each on 8 vCPUs (AMD EPYC).", "r²SCAN single point, with a search for lower electronic states, in the DFT code (128 atoms): 33 s on one H100.", "r²SCAN single point, with a search for lower electronic states, in the DFT code, 15 runs (129 to 317 atoms): 36 to 389 s each on one H200.", "PBEsol stresses of the perfect crystal, for its lattice, in the DFT code (2 atoms): 5 s on 16 vCPUs (AMD EPYC).", "PBEsol single point, with a search for lower electronic states, in the DFT code, 8 runs (128 to 317 atoms): 21 to 55 s each on one H200.", "RPBE stresses of the perfect crystal, for its lattice, in the DFT code (2 atoms): 5 s on 16 vCPUs (AMD EPYC).", "RPBE single point, with a search for lower electronic states, in the DFT code, 8 runs (128 to 317 atoms): 22 to 67 s each on one H200.", "r²SCAN relaxation, 10 runs (316 to 317 atoms): 386 to 763 s each on 16 vCPUs (AMD EPYC, Intel Xeon).", "r²SCAN single point, with a search for lower electronic states, in the DFT code (316 atoms): 1,644 s on 32 vCPUs (AMD EPYC).", "r²SCAN relaxation, 12 runs (316 to 317 atoms): 58 to 131 s each on one H200."]}